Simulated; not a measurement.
{"formula": "BaSn2P2", "space_group": "P4_2mc", "property": "Bader charges", "method": {"name": "r²SCAN+rVV10, with Bader's analysis of the density", "program": "our DFT code", "known_error": "In our tests on over 100 crystals, our DFT code's and VASP's mean charges of an element differed by 0.01 e in the median, and by about 0.3 e at most, in perchlorates, where our DFT code's match a calculation with all the electrons."}, "notes": ["A Bader charge is not an oxidation state: in a salt it's usually smaller, and in an alloy it also counts how the atoms share the space.", "Our own script averages the atoms' charges, and gives any maximum of the density on a bond between two like atoms of a non-metal or metalloid to those atoms.", "The values leave out spin–orbit coupling."], "caution": "The crystal's structure or ground state is in some doubt; see the notes after the results.", "values": {"mean_charges_e": {"Ba": 1.44, "Sn": 0.43, "P": -1.15}, "mean_basin_volumes_Å3": {"Ba": 29.7, "Sn": 26.7, "P": 32.8}}, "structure": {"cell": {"a": 8.089, "c": 9.082}, "sites": [["Ba", "2a", 0, 0, 0], ["Ba", "2c", 0, 0.5, 0.0325], ["Sn", "4e", 0.1719, 0.5, 0.6298], ["Sn", "4e", 0.3236, 0.5, 0.3587], ["P", "8f", 0.2265, 0.2303, 0.759]], "relaxed_in": "r²SCAN+rVV10", "starting_structure": "a guess, made by putting other elements into another crystal's structure, and relaxing or resizing it with learned potentials"}, "ground_state": {"method": "r²SCAN+rVV10", "program": "our DFT code", "energy_above_hull_meV_per_atom": 55, "magnetic_order": "none"}, "notes_on_the_results": {"notes": ["The remaining notes are on the crystal's structure and ground state.", "Another structure of this formula, one from Alexandria in space group R-3m, lies 49 meV per atom below the crystal.", "At its size, the gap in r²SCAN+rVV10 is typically 20 to 40% too narrow, by our tests, and can be under half the real one."]}, "run_times": {"this_property": ["Our DFT code, r²SCAN+rVV10 single point with Bader charges (20 atoms, 64 k-points): 81 s on 4 vCPUs (Intel Xeon)."]}}